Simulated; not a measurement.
{"formula": "Ag3I2Cl", "space_group": "P3m1", "property": "spin–orbit splittings at the band edges", "method": {"name": "r²SCAN with spin–orbit coupling", "program": "dft", "known_error": "In our tests on 11 semiconductors with no atom heavier than tellurium, r²SCAN's split-off energies were typically 5% under the measured ones (in Carrier and Wei, arXiv:cond-mat/0403409), while its gaps are usually too narrow, and its spin splittings have had only one test against measurement (Sakano et al., arXiv:1205.3005)."}, "notes": ["The bands, and so the gap, were made self-consistent with spin–orbit coupling, with no atom moved.", "The remaining notes are on the crystal's structure and ground state.", "r²SCAN+rVV10 puts Cu's and Ag's filled d levels too high, so such a compound's gap is typically 1 to 2 eV too narrow, and can close.", "With spin–orbit coupling a gap in r²SCAN+rVV10 is usually too narrow, so it needn't be nearer the real one than the gap without."], "caution": "The crystal's structure or ground state is in some doubt; see the notes after the results.", "structure": {"cell": {"a": 4.496, "c": 10.816}, "sites": [["Ag", "1a", 0, 0, 0], ["Ag", "1b", "1/3", "2/3", 0.3615], ["Ag", "1c", "2/3", "1/3", 0.6462], ["I", "1a", 0, 0, 0.741], ["I", "1b", "1/3", "2/3", 0.0991], ["Cl", "1c", "2/3", "1/3", 0.4083]], "relaxed_in": "r²SCAN+rVV10", "starting_structure": "a calculated one from the Alexandria database"}, "values": {"r²SCAN_gap_without_the_coupling_eV": 1.42, "r²SCAN_gap_with_the_coupling_eV": 1.2, "valence_top_at": "Γ", "conduction_bottom_at": "Γ", "valence_spin_splitting_meV": 6, "valence_spin_splitting_coefficient_α_eV_Å": 0.06, "conduction_spin_splitting_meV": 0, "conduction_spin_splitting_coefficient_α_eV_Å": "under 0.05"}, "ground_state": {"method": "r²SCAN+rVV10", "program": "dft", "energy_above_hull_meV_per_atom": 59, "magnetic_order": "none"}, "notes_on_the_results": {"notes": ["Without the coupling, neither edge is a threefold level that lies clear of the other bands, so no split-off energy is given.", "Spins at the valence edge: the band's two branches lie 5.6 meV apart. The edge lies 0.048 Å⁻¹ from Γ, where time reversal makes them meet, and under 1 meV higher than the band there. Near Γ they part by 2αk, with a linear coefficient α of 0.06 eV Å along [0 0 1] and next to nothing across it. The two branches carry next to no spin.", "Spins at the conduction edge: the band's two branches lie within 1 meV of each other. Near Γ they have no splitting that is linear in k, or one with a coefficient under 0.05 eV Å. The fit gives about 0.014, which is too small to be resolved here.", "The remaining notes are on the crystal's structure and ground state.", "Another structure of this formula, one from Alexandria in space group Imm2, lies 10 meV per atom below the crystal."]}, "run_times": {"this_property": ["r²SCAN single point, 2 runs (6 atoms): 5 s (75 k-points) and 15 s (243 k-points) on 4 vCPUs.", "r²SCAN single point with band energies, 2 runs (6 atoms, 75 k-points): 6 s (bands at 4 k-points) and 19 s (bands at 54 k-points) on 4 vCPUs.", "r²SCAN+SOC single point with band energies (6 atoms, 75 k-points, with a search for the band edges over many further k-points): 23 s on 16 vCPUs (Intel Xeon).", "Together these used 9.1 vCPU-minutes."]}}